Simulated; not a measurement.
{"formula": "LaGaSn", "space_group": "Cc", "property": "orbital make-up of the electronic states", "method": {"name": "r²SCAN, with Löwdin's projections of the states", "program": "our DFT code", "known_error": "In our tests on 61 crystals, our DFT code and VASP agreed within 0.05 eV on a centre and 1 point on a share nine times in ten, but another choice of orbitals often changes a share by 10 to 60% of itself, and typically moves a centre by 0.1 eV, or by 0.3 for an early metal's d and 0.7 for a metal's p."}, "notes": ["Our DFT code projects the states on free atoms' orbitals, made orthogonal by Löwdin's method, and our own script averages over energy, so counts and shares are approximate.", "A shell's centre is the mean energy of the middle 80% of its filled states, over all its element's atoms, and its marks are the means around their 10% and 90% points. Its count includes its share of the bonds, so a formally empty shell has one too.", "Energies are from the Fermi level, and states are counted down to −12 eV, or −17 for La 5d, Ga 4s, Ga 4p, Sn 5s and Sn 5p. A shell may have gaps between its marks, so its centre is a mean and needn't be a level. Weight in a distant band can pull a mark far out, and the centre too.", "Densities of states are of both spins, and are converged to about 5%, except beside narrow peaks and in dips. Those at the Fermi level are averaged over about 0.1 eV, so beside a steep edge they take in its tail.", "The rest of the states lies in shells that aren't named, such as most elements' outer s, or in no orbital, as between the atoms. Most metals' empty p shells aren't projected on, so their neighbours' counts and shares take in part of that weight.", "The d shell of La is wide enough to take in part of the neighbours' states, so its weight in the filled states and at the Fermi level can be too high.", "The f shell of La is empty in the free atom, so its count is mixed in from other states, and its weight in the filled states and at the Fermi level depends much on the projection.", "These states are calculated without spin–orbit coupling, which would split Sn 5p."], "caution": "The crystal's structure or ground state is in some doubt; see the notes after the results.", "values": {"filled_shells": {"La 5d": {"electrons_per_atom": 2.2, "centre_eV": -2.34, "lower_mark_eV": -7.1, "upper_mark_eV": -0.6}, "La 4f": {"electrons_per_atom": 0.1, "centre_eV": -1.65, "lower_mark_eV": -4.9, "upper_mark_eV": -0.4}, "Ga 4s": {"electrons_per_atom": 1.1, "centre_eV": -6.92, "lower_mark_eV": -9.5, "upper_mark_eV": -3.2}, "Ga 4p": {"electrons_per_atom": 2.1, "centre_eV": -3.14, "lower_mark_eV": -8.0, "upper_mark_eV": -1.2}, "Sn 5s": {"electrons_per_atom": 1.2, "centre_eV": -8.08, "lower_mark_eV": -9.6, "upper_mark_eV": -4.5}, "Sn 5p": {"electrons_per_atom": 2.7, "centre_eV": -2.93, "lower_mark_eV": -6.6, "upper_mark_eV": -1.2}}, "states_at_the_fermi_level_per_eV_per_atom": 0.064, "mean_states_per_eV_per_atom_in_ranges_from_the_fermi_level": {"−1.5 to 0 eV": 0.35, "−0.3 to 0 eV": 0.1, "0 to 0.3 eV": 0.18, "0 to 1.5 eV": 0.84}, "shares_at_the_fermi_level_percent": {"La 5d": 46, "Ga 4p": 21, "Sn 5p": 14, "La 4f": 11, "Ga 4s": 2, "Sn 5s": 2, "the rest": 3}, "states_at_the_fermi_level_per_eV_per_atom_of_its_element": {"La 5d": 0.089, "La 4f": 0.021, "Ga 4s": 0.004, "Ga 4p": 0.04, "Sn 5s": 0.004, "Sn 5p": 0.027}}, "structure": {"cell": {"a": 6.445, "b": 6.425, "c": 8.407, "beta": 112.2}, "sites": [["La", "4a", 0, 0.1171, 0], ["Ga", "4a", 0.1407, 0.4349, 0.667], ["Sn", "4a", 0.3945, 0.1074, 0.8333]], "relaxed_in": "r²SCAN", "starting_structure": "a calculated one from the Alexandria database"}, "ground_state": {"method": "r²SCAN", "program": "our DFT code", "energy_above_hull_meV_per_atom": 28, "magnetic_order": "none"}, "notes_on_the_results": {"notes": ["Within 1.5 eV of the Fermi level the density of states, per eV and atom and averaged over about 0.1 eV, is highest (2.06) at the upper end of that range. Within 1.5 eV of the Fermi level it is lowest (0.038) at −0.05 eV.", "The remaining notes are on the crystal's structure and ground state.", "The crystal lies 28 meV per atom above another structure of this formula, one from Alexandria in space group P3m1.", "The ground state's bands, in r²SCAN, touch or overlap only slightly, and that functional can close a real gap."]}, "run_times": {"this_property": ["Our DFT code, r²SCAN single point with density of states (6 atoms, 320 k-points, 2,025-point k-mesh for the density of states): 52 s on 16 vCPUs (Intel Xeon)."]}}